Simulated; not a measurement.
{"formula": "Ti2NiIr", "space_group": "Fm-3m", "property": "Mössbauer parameters", "of": {"nucleus": "193Ir"}, "method": {"name": "r²SCAN", "program": "dft", "known_error": "In our tests its isomer shifts missed 7 measured ones by 0.12 mm/s on average, of a range of 2.5, but none was in an alloy."}, "notes": ["The parameters are for atoms at rest. They are calculated with harder PAW data than usual. Velocities are for the γ ray of 73 keV.", "The isomer shift is against Ir metal, from the density at the nucleus by a straight line that is fitted to the measured shifts of 7 sites. So few sites make the known error itself unsure, and five of them are complex ions, which we calculated in salts of our own choice.", "The values leave out spin–orbit coupling."], "structure": {"cell": {"a": 6.099}, "sites": [["Ti", "8c", 0.25, 0.25, 0.25], ["Ni", "4a", 0, 0, 0], ["Ir", "4b", 0.5, 0.5, 0.5]], "relaxed_in": "r²SCAN", "starting_structure": "a calculated one from the Alexandria database"}, "values": {"sites": {"Ir": {"isomer_shift_mm_per_s": 2.61, "quadrupole_splitting_mm_per_s": 0}}}, "ground_state": {"method": "r²SCAN", "program": "dft", "energy_above_hull_meV_per_atom": 37, "magnetic_order": "none"}, "notes_on_the_results": {"notes": ["By Löwdin's projections, Ir's d orbitals hold 7.98 electrons. These counts move charge from anions to cations, so they compare only between sites with like neighbours, and to about 0.03 electron."]}, "run_times": {"this_property": ["r²SCAN single point with electric field gradients, 2 runs (4 atoms, 800 eV cutoff): 41 s (19×19×19 k-mesh) and 93 s (26×26×26 k-mesh) on 4 vCPUs (AMD EPYC).", "r²SCAN single point (4 atoms, 16×16×16 k-mesh): 11 s on 4 vCPUs (AMD EPYC).", "Together these used 9.7 vCPU-minutes."]}}